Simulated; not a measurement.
{"material": "Cu(001) on Al-ended V₂AlC(0001) (211 MAX structure)", "family": "metal films on conducting carbides and nitrides", "design": {"metal": "Cu(001)", "substrate": "V2AlC(0001):Al"}, "interface": "Cu(001) on Al-ended V₂AlC(0001) (211 MAX structure)", "metal_structure": "fcc", "model": "A clean film on a clean face, at 0 K. It is strained to a common cell with at least six of its atoms to a layer, and never to a smaller one or a multiple of that, even where the two lattices match, so it usually meets the face at many different sites. The work of adhesion is the work to part them, or twice the metal's surface energy if that is less. The contact angle follows from it by the Young–Dupré equation.", "method": "r²SCAN+rVV10 with PAW at 450 eV, in the DFT code. The learned potential PET-MAD searched for the face's reconstruction and the film's placing, and DFT relaxed the lowest that it found, with the ceramic's lower half held and the film's outer layers rigid. There is no dipole correction. Each material's crystal and surface energy, and an insulator's band edges, were calculated once beforehand, and aren't among this design's timed runs.", "check_against_measurements": {"summary": "The work of adhesion was compared with published wetting, mostly read at second hand (Samsonov 1980, Xiao 1996, Nicholas 1998, Frage 2002, and others). Nearly all is of liquid drops, whose works were divided by 0.78, the median ratio of the liquids' measured tensions to the calculated surface energies. Only six pairs on these crystals were scored, too few for a verdict. Changes between Ag, Cu, Co and Ni on TiN were 0.89 J/m² off, against 1.68 for predicting none. The one change of substrate was 2.7 J/m² off, against a single doubtful angle for Co on ZrN, so the least change is supported only for a change of metal. On TiN and TiC, Ag, Cu, Co and Sn came out 0.5 to 1.2 J/m² too high. Pairs that reacted in the laboratory or were disputed were left out, though some are allowed here, such as Co on TiC. The angle was not scored, and the height is unchecked. Those six are all on the rock salt structure. Two that were found later, Cu on Mo₂C and Ag on Ti₂SnC, were missed by 0.1 and 0.2 J/m². The second was calculated to wet fully, so its value is just twice silver's surface energy. The other structures are unchecked, as are films of Sb, Bi and compounds.", "properties": {"work of adhesion": {"bar": "missed, with an error in a change of 1.30 J/m² where at most 0.45 was allowed, on 4 independent changes where 8 were needed", "least_change_taken_as_resolved": "1.5 J/m²"}}}, "warnings": ["This face's ending names its highest atoms, or an ionic crystal's highest cation, which needn't make up its whole outer plane."], "work_of_adhesion_J_per_m2": 3.7, "work_to_part_J_per_m2": 3.7, "work_to_part_before_sides_relax_J_per_m2": 3.78, "work_to_part_by_PET_MAD_J_per_m2": 2.99, "given_back_as_sides_relax_J_per_m2": {"film": 0.06, "ceramic": 0.03}, "contact_angle_degrees": 34, "metal_surface_energy_J_per_m2": 2.02, "ceramic_surface_energy_mean_of_both_faces_J_per_m2": 2.72, "first_layer_above_highest_ceramic_atom_angstrom": 1.98, "first_layer_to_nearest_ceramic_atom": {"Cu–Al": {"least_angstrom": 2.44, "mean_angstrom": 2.47, "film_atoms": 8, "film_atoms_near_the_least": 8, "near_means_within_angstrom": 0.35}, "Cu–V": {"least_angstrom": 4.15, "mean_angstrom": 4.26, "film_atoms": 8, "film_atoms_near_the_least": 8, "near_means_within_angstrom": 0.35}, "Cu–C": {"least_angstrom": 5.36, "mean_angstrom": 5.4, "film_atoms": 8, "film_atoms_near_the_least": 8, "near_means_within_angstrom": 0.35}}, "in_the_top_angstrom_of_a_cell_of_the_bare_face": "1 Al", "area_angstrom2": 50.3, "film_principal_strains": [0.0008, -0.0094], "angle_as_laid_between_film_shortest_in_plane_bond_and_face_shortest_repeat_degrees": 0.0, "k_mesh": [5, 3, 1], "crystals": ["V₂AlC is indexed in P63/mmc, with a = 2.880 Å, c = 13.098 Å, as DFT relaxed it. It started from the Materials Project's entry mp-1025497, which PET-MAD relaxed first."], "structure_relaxed_by_PET_MAD": {"cell_angstrom": [[4.32, 2.494, 0.0], [-7.2, 7.482, 0.0], [0.0, 0.0, 29.432]], "elements": ["Al", "Al", "Al", "Al", "Al", "Al", "Al", "V", "V", "V", "V", "V", "V", "V", "C", "C", "C", "C", "C", "C", "C", "V", "V", "V", "V", "V", "V", "V", "Al", "Al", "Al", "Al", "Al", "Al", "Al", "V", "V", "V", "V", "V", "V", "V", "C", "C", "C", "C", "C", "C", "C", "V", "V", "V", "V", "V", "V", "V", "Cu", "Cu", "Cu", "Cu", "Cu", "Cu", "Cu", "Cu", "Cu", "Cu", "Cu", "Cu", "Cu", "Cu", "Cu", "Cu", "Cu", "Cu", "Cu", "Cu", "Cu", "Cu", "Cu", "Cu", "Cu", "Cu", "Cu", "Cu", "Cu", "Cu", "Cu", "Cu"], "positions_angstrom": [[-4.317, 5.861, 16.513], [-2.91, 3.401, 16.472], [-1.406, 5.775, 16.404], [2.857, 3.378, 16.411], [0.05, 3.258, 16.465], [-2.872, 8.321, 16.379], [1.481, 0.805, 16.51], [-2.881, 6.643, 14.282], [-1.434, 4.142, 14.289], [-0.001, 6.662, 14.29], [0.01, 1.653, 14.291], [1.432, 4.167, 14.289], [-5.751, 6.653, 14.29], [2.873, 1.665, 14.282], [-4.319, 7.483, 13.157], [-2.877, 4.983, 13.16], [-1.443, 7.483, 13.161], [-1.439, 2.487, 13.162], [-0.005, 4.992, 13.162], [4.32, 2.49, 13.161], [1.437, 2.498, 13.16], [-4.321, 5.816, 12.028], [-2.882, 3.322, 12.03], [-1.44, 5.816, 12.032], [2.878, 3.324, 12.031], [-0.002, 3.322, 12.03], [-2.88, 8.311, 12.031], [1.438, 0.828, 12.028], [-2.88, 6.651, 9.853], [-1.44, 4.157, 9.853], [0.0, 6.651, 9.853], [0.0, 1.663, 9.853], [1.44, 4.157, 9.853], [-5.76, 6.651, 9.853], [2.88, 1.663, 9.853], [-4.322, 5.821, 7.694], [-2.882, 3.327, 7.694], [-1.442, 5.821, 7.694], [2.878, 3.327, 7.694], [-0.002, 3.327, 7.694], [-2.882, 8.315, 7.694], [1.438, 0.833, 7.694], [-4.322, 7.484, 6.545], [-2.882, 4.99, 6.545], [-1.442, 7.484, 6.545], [-1.442, 2.496, 6.545], [-0.002, 4.99, 6.545], [4.318, 2.496, 6.545], [1.438, 2.496, 6.545], [-2.882, 6.653, 5.5], [-1.442, 4.159, 5.5], [-0.002, 6.653, 5.5], [-0.002, 1.665, 5.5], [1.438, 4.159, 5.5], [-5.762, 6.653, 5.5], [2.878, 1.665, 5.5], [-1.699, 8.975, 18.47], [-2.982, 11.231, 18.479], [-4.248, 13.413, 18.514], [-5.514, 15.544, 18.522], [0.43, 10.192, 18.509], [-0.782, 12.348, 18.524], [-6.32, 12.017, 18.51], [-7.586, 14.21, 18.477], [-2.142, 7.261, 20.32], [-3.396, 9.436, 20.322], [-4.65, 11.615, 20.339], [-5.92, 13.793, 20.346], [0.004, 8.491, 20.34], [-1.258, 10.68, 20.341], [-2.508, 12.875, 20.346], [-3.761, 15.063, 20.338], [-1.692, 8.971, 22.152], [-2.952, 11.153, 22.152], [-4.212, 13.336, 22.152], [-5.472, 15.518, 22.152], [0.468, 10.218, 22.152], [-0.792, 12.4, 22.152], [-6.372, 12.089, 22.152], [-7.632, 14.271, 22.152], [-2.142, 7.256, 23.932], [-3.402, 9.439, 23.932], [-4.662, 11.621, 23.932], [-5.922, 13.803, 23.932], [0.018, 8.503, 23.932], [-1.242, 10.686, 23.932], [-2.502, 12.868, 23.932], [-3.762, 15.05, 23.932]]}, "structure_relaxed_by_DFT": {"cell_angstrom": [[4.32, 2.494, 0.0], [-7.2, 7.482, 0.0], [0.0, 0.0, 29.432]], "elements": ["Al", "Al", "Al", "Al", "Al", "Al", "Al", "V", "V", "V", "V", "V", "V", "V", "C", "C", "C", "C", "C", "C", "C", "V", "V", "V", "V", "V", "V", "V", "Al", "Al", "Al", "Al", "Al", "Al", "Al", "V", "V", "V", "V", "V", "V", "V", "C", "C", "C", "C", "C", "C", "C", "V", "V", "V", "V", "V", "V", "V", "Cu", "Cu", "Cu", "Cu", "Cu", "Cu", "Cu", "Cu", "Cu", "Cu", "Cu", "Cu", "Cu", "Cu", "Cu", "Cu", "Cu", "Cu", "Cu", "Cu", "Cu", "Cu", "Cu", "Cu", "Cu", "Cu", "Cu", "Cu", "Cu", "Cu", "Cu", "Cu"], "positions_angstrom": [[-4.3, 5.871, 16.449], [-2.902, 3.414, 16.412], [-1.396, 5.77, 16.348], [2.854, 3.394, 16.356], [0.064, 3.259, 16.404], [-2.869, 8.326, 16.324], [1.498, 0.814, 16.446], [-2.886, 6.641, 14.246], [-1.441, 4.14, 14.251], [-0.009, 6.659, 14.252], [0.002, 1.649, 14.253], [1.424, 4.165, 14.252], [-5.76, 6.65, 14.251], [2.868, 1.664, 14.246], [-4.322, 7.482, 13.128], [-2.881, 4.982, 13.13], [-1.447, 7.482, 13.128], [-1.442, 2.485, 13.13], [-0.009, 4.991, 13.13], [4.316, 2.488, 13.128], [1.433, 2.497, 13.13], [-4.324, 5.817, 12.0], [-2.885, 3.322, 12.002], [-1.444, 5.818, 12.002], [2.876, 3.324, 12.002], [-0.005, 3.324, 12.002], [-2.883, 8.313, 12.0], [1.435, 0.83, 12.0], [-2.88, 6.651, 9.853], [-1.44, 4.157, 9.853], [0.0, 6.651, 9.853], [0.0, 1.663, 9.853], [1.44, 4.157, 9.853], [-5.76, 6.651, 9.853], [2.88, 1.663, 9.853], [-4.322, 5.821, 7.694], [-2.882, 3.327, 7.694], [-1.442, 5.821, 7.694], [2.878, 3.327, 7.694], [-0.002, 3.327, 7.694], [-2.882, 8.315, 7.694], [1.438, 0.833, 7.694], [-4.322, 7.484, 6.545], [-2.882, 4.99, 6.545], [-1.442, 7.484, 6.545], [-1.442, 2.496, 6.545], [-0.002, 4.99, 6.545], [4.318, 2.496, 6.545], [1.438, 2.496, 6.545], [-2.882, 6.653, 5.5], [-1.442, 4.159, 5.5], [-0.002, 6.653, 5.5], [-0.002, 1.665, 5.5], [1.438, 4.159, 5.5], [-5.762, 6.653, 5.5], [2.878, 1.665, 5.5], [-1.676, 8.987, 18.391], [-2.967, 11.242, 18.4], [-4.235, 13.429, 18.434], [-5.503, 15.556, 18.461], [0.447, 10.203, 18.46], [-0.768, 12.352, 18.464], [-6.299, 12.021, 18.428], [-7.567, 14.22, 18.397], [-2.13, 7.27, 20.244], [-3.383, 9.44, 20.246], [-4.638, 11.616, 20.258], [-5.91, 13.792, 20.262], [0.011, 8.493, 20.26], [-1.255, 10.687, 20.261], [-2.505, 12.886, 20.262], [-3.754, 15.073, 20.256], [-1.688, 8.974, 22.051], [-2.948, 11.156, 22.051], [-4.208, 13.338, 22.051], [-5.468, 15.521, 22.051], [0.472, 10.221, 22.051], [-0.788, 12.403, 22.051], [-6.368, 12.091, 22.051], [-7.628, 14.274, 22.051], [-2.138, 7.259, 23.831], [-3.398, 9.441, 23.831], [-4.658, 11.624, 23.831], [-5.918, 13.806, 23.831], [0.022, 8.506, 23.831], [-1.238, 10.688, 23.831], [-2.498, 12.87, 23.831], [-3.758, 15.053, 23.831]]}, "run_times": ["search of a film's placings with PET-MAD (88 atoms): 51 s on 16 vCPUs (AMD EPYC).", "r²SCAN+rVV10 relaxation of a slab, 5 runs (32 to 88 atoms): 28 to 294 s each on 16 vCPUs (AMD EPYC, Intel Xeon)."]}